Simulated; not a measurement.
{"formula": "CaSn(BO3)2", "space_group": "R-3", "property": "band gap", "method": {"name": "HSE06, without phonons or spin–orbit coupling, but for the values that name the coupling", "program": "dft"}, "notes": ["The change that spin–orbit coupling makes to the gap is from HSE06 made self-consistent with it.", "Coordinates of k are in the reciprocal axes of the conventional cell."], "values": {"band_gap_eV": 5.88, "gap_type": "indirect", "valence_top_at": "zone-boundary point k = (0.5, 0, 0.5)", "conduction_bottom_at": "Γ", "least_direct_gap_eV": 6.24, "least_direct_gap_at": "Γ", "band_gap_with_spin_orbit_eV": 5.88, "least_direct_gap_with_spin_orbit_eV": 6.24}, "structure": {"cell": {"a": 4.867, "c": 16.107}, "sites": [["Ca", "3a", 0, 0, 0], ["Sn", "3b", 0, 0, 0.5], ["B", "6c", 0, 0, 0.2395], ["O", "18f", 0.0291, 0.733, 0.2419]], "relaxed_in": "r²SCAN", "starting_structure": "a measured one from the Crystallography Open Database"}, "ground_state": {"method": "r²SCAN", "program": "dft", "energy_above_hull_meV_per_atom": 0, "band_gap_eV": 4.73, "band_gap_with_spin_orbit_eV": 4.73, "magnetic_order": "none"}, "notes_on_the_results": {"on_the_method": {"known_error": "In our tests on crystals other than halides to which it gave 4 to 6 eV, HSE06 missed 14 measured band gaps by 0.4 eV on average, nearly always too narrow, and 28 edges of absorption by as much, either way."}}, "run_times": {"this_property": ["HSE06 single point (10 atoms, 4×4×4 k-mesh): 10 s on 16 vCPUs (Intel Xeon).", "HSE06 single point with band energies (10 atoms, 36 k-points, bands at 1 k-point): 10 s on 16 vCPUs (AMD EPYC).", "HSE06+SOC single point with band energies (10 atoms, 36 k-points, bands at 1 k-point): 43 s on 16 vCPUs (AMD EPYC).", "Together these used 17 vCPU-minutes."]}}